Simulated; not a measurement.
{"formula": "SrWN3", "space_group": "C2/m", "property": "spin–orbit splittings at the band edges", "method": {"name": "r²SCAN with spin–orbit coupling", "program": "dft", "known_error": "In our tests on 11 semiconductors with no atom heavier than tellurium, r²SCAN's split-off energies were typically 5% under the measured ones (in Carrier and Wei, arXiv:cond-mat/0403409), while its gaps are usually too narrow, and its spin splittings have had only one test against measurement (Sakano et al., arXiv:1205.3005)."}, "notes": ["The bands, and so the gap, were made self-consistent with spin–orbit coupling, with no atom moved.", "The crystal has an inversion, which with time reversal keeps every level twofold, so no band's spins are split.", "Coordinates of k are in the reciprocal axes of the conventional cell.", "The remaining notes are on the crystal's structure and ground state.", "The gap in r²SCAN is typically 20 to 30% too narrow, by our tests."], "structure": {"cell": {"a": 12.266, "b": 3.813, "c": 6.681, "beta": 103.6}, "sites": [["Sr", "4i", 0.1171, 0, 0.3356], ["W", "4i", 0.348, 0, 0.1301], ["N", "4i", 0.1796, 0, 0.9758], ["N", "4i", 0.3458, 0, 0.3947], ["N", "4i", 0.5022, 0, 0.1067]], "relaxed_in": "r²SCAN", "starting_structure": "a calculated one from the Alexandria database"}, "values": {"r²SCAN_gap_without_the_coupling_eV": 1.57, "r²SCAN_gap_with_the_coupling_eV": 1.57, "valence_top_at": "zone-boundary point k = (0.5, 0.5, −0.5)", "conduction_bottom_at": "zone-boundary point k = (0.5, 0.5, 0)", "valence_spin_splitting_meV": 0, "valence_spin_splitting_coefficient_α_eV_Å": 0, "conduction_spin_splitting_meV": 0, "conduction_spin_splitting_coefficient_α_eV_Å": 0}, "ground_state": {"method": "r²SCAN", "program": "dft", "energy_above_hull_meV_per_atom": 71, "magnetic_order": "none"}, "notes_on_the_results": {"notes": ["Without the coupling, neither edge is a threefold level that lies clear of the other bands, so no split-off energy is given.", "The remaining notes are on the crystal's structure and ground state.", "Another structure of this formula, one from the Materials Project in space group P1, lies 20 meV per atom below the crystal."]}, "run_times": {"this_property": ["r²SCAN+SOC single point with band energies (10 atoms, 72 k-points, with a search for the band edges over many further k-points): 9 s on 16 vCPUs (AMD EPYC)."]}}